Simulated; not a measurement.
{"material": "amorphous Al₆₁La₂₇Nb₁₂ oxide", "nominal_atomic_percent": {"Al": 23.28, "La": 10.31, "Nb": 4.58, "O": 61.83}, "how_its_cells_were_made": "The learned potential PET-MAD-S 1.6 cooled 6 melts of about 100 atoms (starting temperature 3300 to 3900 K) at 73 to 86 K/ps, with its pressure corrected to DFT's, to 45% of their starting temperature, and then to 300 K in a few ps. VASP, in r²SCAN+rVV10 without spin, then relaxed each glass's atoms and volume at 0 K. Springs kept the hot anions from pairing. So fast a quench leaves more disorder than a real glass has, and the composition may really crystallise or unmix.", "cell": "Number 3 of 6. One cell's values scatter about the glass's.", "atoms_in_the_cell": {"Al": 23, "La": 10, "Nb": 5, "O": 62}, "structure": {"method": "A learned potential's quench, last relaxed in r²SCAN+rVV10 by our DFT code.", "cubic_cell_side_angstrom": 10.862, "positions_angstrom": {"Al": [[10.79, 0.83, 6.83], [8.85, 5.02, 5.43], [7.55, 9.94, 10.53], [0.69, 3.87, 6.21], [10.64, 3.96, 10.73], [9.25, 3.17, 7.98], [2.25, 5.05, 8.97], [6.61, 4.29, 7.49], [3.16, 10.67, 2.08], [2.78, 8.5, 9.3], [0.59, 1.91, 2.06], [5.76, 2.59, 5.28], [5.55, 3.9, 2.31], [9.47, 9.04, 5.67], [5.4, 7.79, 0.19], [5.24, 4.7, 9.92], [9.15, 8.27, 8.32], [4.62, 10.62, 10.35], [3.58, 3.49, 7.11], [5.11, 5.47, 5.19], [8.13, 4.41, 2.37], [7.11, 7.19, 6.81], [2.37, 0.4, 8.3]], "La": [[3.02, 2.6, 0.37], [10.61, 10.83, 10.5], [8.24, 6.04, 10.5], [1.47, 7.48, 6.39], [7.26, 0.13, 7.3], [7.22, 7.6, 3.08], [7.39, 2.29, 10.81], [10.83, 5.92, 3.19], [8.08, 0.66, 3.42], [0.63, 9.83, 3.52]], "Nb": [[4.89, 8.94, 5.36], [3.07, 3.56, 3.8], [3.3, 7.12, 2.62], [3.09, 0.52, 5.5], [0.6, 7.42, 0.22]], "O": [[7.92, 6.52, 5.28], [3.62, 4.62, 5.59], [1.23, 0.19, 5.84], [3.36, 0.77, 9.68], [0.0, 8.26, 1.72], [8.85, 9.41, 3.94], [3.88, 5.1, 2.88], [8.9, 3.97, 0.8], [3.89, 4.28, 8.84], [8.2, 4.05, 6.79], [8.37, 0.19, 0.75], [5.01, 7.6, 1.88], [10.38, 1.02, 3.07], [6.25, 0.05, 9.77], [8.03, 6.86, 8.31], [6.77, 4.18, 9.22], [4.3, 8.87, 10.16], [9.45, 10.84, 6.14], [4.06, 2.18, 4.97], [7.01, 1.44, 5.31], [10.01, 7.67, 9.88], [4.89, 7.09, 4.51], [10.84, 2.25, 0.42], [2.67, 9.55, 7.92], [1.61, 3.33, 2.37], [1.51, 9.04, 10.4], [10.61, 5.29, 5.76], [7.07, 2.79, 2.29], [2.78, 0.5, 3.66], [2.09, 6.74, 4.03], [8.42, 1.78, 8.61], [1.55, 3.15, 4.89], [5.95, 5.72, 6.75], [6.62, 5.31, 2.04], [2.79, 9.0, 2.46], [10.52, 2.6, 6.86], [3.0, 9.24, 5.2], [2.32, 6.67, 1.12], [8.86, 6.29, 2.21], [2.89, 1.74, 7.19], [5.16, 3.63, 0.43], [7.05, 8.42, 0.37], [5.62, 8.26, 6.91], [10.51, 8.48, 7.24], [0.62, 0.6, 8.47], [8.67, 9.77, 9.18], [10.79, 8.08, 4.8], [9.78, 4.25, 9.21], [1.55, 4.08, 10.2], [9.05, 4.25, 3.87], [1.67, 0.57, 1.4], [4.54, 0.21, 1.15], [5.86, 4.09, 4.33], [4.76, 10.78, 6.22], [4.17, 2.65, 2.54], [6.06, 9.58, 4.11], [1.88, 4.4, 7.39], [5.56, 6.34, 10.2], [5.43, 3.08, 6.98], [10.83, 5.65, 0.57], [2.21, 6.83, 8.99], [8.06, 8.76, 6.72]]}}, "density": {"method": "The volume that VASP's r²SCAN+rVV10 gave after the learned potential's quench.", "known_error": "It was 4% from the measured density (root mean square) in 45 oxide glasses and dense films.", "g_per_cm3": 4.49}, "thermal_conductivity": {"method": "Calculated by the harmonic theory of Allen and Feldman, in r²SCAN+rVV10 without spin, by our plane-wave PAW DFT code. That relaxed the cell's atoms again at its volume, to 0.003 eV/Å, and found its force constants by perturbation theory, at 500 eV and Γ. They were interpolated to 4×4×4 wavevectors, with the long-ranged forces of the Born charges. A mode's diffusivity sums its couplings to the others by the heat flux, and we gave that sum's delta function a Gaussian's standard deviation of 1.2 meV, which is four spacings of the lower half of the modes. The modes have Bose–Einstein statistics, and the structure is frozen at every temperature. Anharmonicity, the long free paths of sound waves, any electrons' heat and a film's interfaces are left out.", "known_error": "It usually reads low, and it failed its check on films. For about 55 bulk oxide glasses at room temperature, it gave a median 0.8 of the measured value, and 0.65 to 1.1 for eight in ten. About a quarter of those were measured as diffusivities, which we multiplied by our own heat capacities. For 19 oxide and nitride films the median was 0.8 too, but that range was 0.5 to 1.6, and it predicted the changes between one laboratory's films no better than assuming none. In–Zn and In–Ga–Zn oxides read 0.45 to 0.75, and no oxide of Hf or Zr could be checked. Other temperatures are nearly unchecked, and the cold values can be much lower still, as Si₃N₄'s was at 100 K.", "at_300_k_w_per_m_k": 0.882, "along_x_y_and_z_at_300_k_w_per_m_k": [0.912, 0.854, 0.881], "by_temperature_w_per_m_k": {"100 K": 0.39, "150 K": 0.574, "200 K": 0.711, "250 K": 0.81, "300 K": 0.882, "400 K": 0.975, "500 K": 1.03, "600 K": 1.06}}, "dielectric_response": {"method": "Perturbation theory in r²SCAN+rVV10 by our DFT code, on a shifted 2×2×2 mesh, with the ions' part from the harmonic modes at Γ. One soft mode can dominate that part in a cell.", "known_error": "These weren't themselves checked against measurements. In 356 oxide cells both constants were a median 2% above those of a method in VASP, whose static constant erred by about 25% against measured oxides. That one was 1.6 to 1.8 times too high for five of nine films with much La or Zr, and only 0.4 to 0.6 of the four highest measured constants, those of Nb₂O₅, SrTa₂O₆, LaLuO₃ and a bismuth borate.", "electronic_dielectric_constant": 3.52, "static_dielectric_constant": 15.4, "mean_born_charges_e": {"Al": 2.82, "La": 4.05, "Nb": 5.2, "O": -2.12}}, "run_times": ["r²SCAN+rVV10 relaxation, perturbation theory with a field and Allen–Feldman sums in our DFT code (100 atoms): 438 s on 16 vCPUs (AMD EPYC)."]}